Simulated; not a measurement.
{"reaction": "ZrCp(NMe2)3 + H2O → Zr(NMe2)3(OH) + CpH", "what": "Exchange of Cp in (cyclopentadienyl)tris(dimethylamido)zirconium with H2O, in the gas", "ligands": {"Cp": "cyclopentadienyl", "NMe2": "dimethylamido", "OH": "hydroxo"}, "about": "Each species is calculated as one uncharged molecule in vacuum, in its lowest form found, whatever its form in a real solid, liquid or vapour. Molecules are chosen to fill series, and some have never been made.", "series": ["Exchange of Cp in MCp(NMe2)3 with H2O, in the gas", "Exchange of Cp in ZrCp(NMe2)3 with a co-reactant, in the gas"], "method": {"program": "The DFT code, in Gaussian basis sets, with all electrons and scalar relativity (X2C).", "structures": "Shapes, conformers and spins were searched with the learned potential OrbMol-v2. The lowest few of each spin were then relaxed in PBE0-D3(BJ), which also gave the harmonic vibrations. That used x2c-TZVPPall on C and H, and the energies' basis on other atoms.", "energies": "Single points on those structures, each with a search for lower electronic states, in x2c-TZVPPall (quadruple zeta from K on) with added diffuse functions, and with no counterpoise correction. Open shells are unrestricted, and so is a singlet where that lowers it. Each species has the spin that is lowest in ωB97M-V, which is the main method. ωB97M(2) is a double hybrid.", "CCSD(T)": "On restricted Hartree–Fock orbitals, in x2c-TZVPPall, plus MP2's change on going to x2c-QZVPPall with added diffuse functions. Hf to Hg instead have cc-pwCVTZ-PP and cc-pwCVQZ-PP, with core potentials. The valence is correlated, with any shells just under it, and the rest is frozen. It isn't extrapolated to a complete basis.", "thermal_terms": "An ideal gas at 1 bar, of rigid rotors with PBE0-D3(BJ)'s unscaled harmonic vibrations. The entropy of modes under about 100 cm⁻¹ is damped by Grimme's formula. Only one conformer counts, so entropies and free energies of floppy molecules are rough. All the methods share these terms, and the spin–orbit shift.", "charges_and_bond_orders": "Intrinsic charges and spin populations come from the DFT code's own form of intrinsic atomic orbitals, and bond orders are Wiberg–Mayer indices in similar orbitals.", "spin_orbit_coupling": "Its shift is that of self-consistent two-component PBE0, in a triple-zeta basis with spin–orbit core potentials on heavy atoms. A light degenerate radical has its first-order lowering instead, and a free F, Cl or Br atom has its hydride's shift plus that lowering (an atom's from the DFT code's built-in PBE atom)."}, "check_against_measurements": "This reaction counts as unchecked, as the check had too few cases like it. On 30 measured exchange enthalpies (nearly all the mean, per ligand, of replacing all of a centre's halides, methyls or hydrides with HF or water), ωB97M-V is off by a mean of 5 kJ/mol (11%), and passes the marks that were set beforehand.", "check_of_the_search": "Of 139 random reactions that were searched again, with 2.5 times the effort and other random starts, 0 of 263 species and 2 of 32 saddles came out over 4 kJ/mol lower. The largest fall in a barrier was 41 kJ/mol (13%). The reaction enthalpies moved by a mean of 0.1 kJ/mol (0.04%). That leaves out 1 whose repeat hadn't ended.", "products_less_reactants": {"enthalpy_at_298_K_kJ_per_mol": {"ωB97M-V": 26.8, "PBE0-D3(BJ)": 27.7, "r²SCAN-D4": 20.0, "ωB97M(2)": 33.3, "CCSD(T)": 31.3}, "agreement": "The 5 values agree on its sign. They span 13 kJ/mol, or 50% of ωB97M-V's.", "its_parts_kJ_per_mol": {"ωB97M-V electronic energy": 31.3, "spin–orbit shift": 0.0, "PBE0-D3(BJ) zero-point energy": -4.4, "heating to 298 K": -0.1}, "PBE0-D3(BJ)_entropy_at_298_K_J_per_mol_K": 66, "ωB97M-V_Gibbs_energy_at_1_bar_kJ_per_mol": {"298 K": 7, "500 K": -6, "700 K": -18}, "D3(BJ)_dispersion's_part_of_PBE0's_value_kJ_per_mol": 22.4}, "barrier": {"path": "One step, in the reactant's spin, in which one molecule of the co-reactant binds to the centre, and passes a hydrogen to the leaving ligand's donor atom. No other mechanism was searched, and one may be faster. Any complex of the two reactants isn't calculated here. Where a Lewis acid meets a base such as NH3 or H2O, the barrier from their complex can be higher by 100 kJ/mol or more.", "search": "It's the lowest found in 40 tries with the learned potential OrbMol-v2, refined in PBE0-D3(BJ). Only the potential's own saddle, which lies close by, was followed downhill to both sides.", "check_against_measurements": "This kind of step is unchecked, as the check had no such case. A check on 9 measured activation energies (of β-hydride elimination from alkyls of B, Al and Ga, and of the decay of SiH4, Si2H6 and GeH4) missed its marks, as only 5 gave a saddle in PBE0. With ωB97M-V added for such saddles, 9 of the same cases give one, and ωB97M-V is off by a mean of 10 kJ/mol (6.3%), and most on Si2H6, whose saddle lies under its products. Its changes between like molecules are 83% off, and too few are clear for a verdict.", "from_the_separate_reactants_to_the_saddle_without_tunnelling": {"enthalpy_at_298_K_kJ_per_mol": {"ωB97M-V": 77.9, "PBE0-D3(BJ)": 69.8, "r²SCAN-D4": 54.6, "ωB97M(2)": 82.9, "CCSD(T)": 82.9}, "agreement": "The 5 values agree on its sign. They span 28 kJ/mol, or 36% of ωB97M-V's.", "its_parts_kJ_per_mol": {"ωB97M-V electronic energy": 88.7, "spin–orbit shift": 0.0, "PBE0-D3(BJ) zero-point energy": -6.3, "heating to 298 K": -4.4}, "PBE0-D3(BJ)_entropy_at_298_K_J_per_mol_K": -151, "ωB97M-V_Gibbs_energy_at_1_bar_kJ_per_mol": {"298 K": 123, "500 K": 154, "700 K": 185}, "D3(BJ)_dispersion's_part_of_PBE0's_value_kJ_per_mol": -9.9}, "saddle_in_PBE0-D3(BJ)": {"imaginary_wavenumber_cm⁻¹": 824, "breaking": [{"bond": "O–H", "length_Å": 1.375, "order": 0.3}, {"bond": "Zr–C", "length_Å": 3.677, "order": 0.03}], "forming": [{"bond": "C–H", "length_Å": 1.281, "order": 0.49}, {"bond": "Zr–O", "length_Å": 2.135, "order": 0.53}], "moving_hydrogen's_intrinsic_charge_e": 0.3, "centre's_intrinsic_charge_e": 1.46, "atoms_Å": "Zr 0.000 0.000 0.000; C -2.206 2.522 1.513; C -3.001 1.356 1.184; C -2.718 0.982 -0.102; C -1.809 1.956 -0.666; C -1.563 2.919 0.283; H -2.459 3.217 2.305; H -3.636 0.823 1.877; H -3.122 0.129 -0.628; H -1.465 1.973 -1.691; H -0.915 3.777 0.168; C 2.626 -0.068 -1.666; N 1.843 0.579 -0.645; C 2.545 1.698 -0.060; H 2.905 0.634 -2.465; H 3.561 -0.479 -1.257; H 2.065 -0.887 -2.120; H 2.785 2.459 -0.816; H 3.494 1.384 0.397; H 1.945 2.171 0.719; C -1.538 -1.903 -1.992; N -0.663 -0.773 -1.827; C -0.529 -0.056 -3.068; H -2.559 -1.605 -2.286; H -1.175 -2.582 -2.779; H -1.610 -2.473 -1.064; H -0.144 -0.707 -3.868; H -1.491 0.348 -3.430; H 0.167 0.781 -2.968; C 0.949 -2.893 0.505; N 0.067 -1.828 0.901; C -0.808 -2.210 1.977; H 0.390 -3.781 0.175; H 1.606 -3.208 1.328; H 1.585 -2.579 -0.325; H -1.419 -3.086 1.714; H -0.251 -2.471 2.891; H -1.497 -1.398 2.228; O -0.095 1.017 1.876; H -1.177 1.865 1.902; H 0.042 0.569 2.710"}}, "rates": {"method": "Transition-state theory for this one path, with no tunnelling or recrossing, for a free precursor molecule in 100 Pa of the co-reactant. It's capped where the step or its reverse would outrun the collisions of hard spheres 5 Å across. Where the two bind by over about 90 kJ/mol, most of the precursor can be held as their complex, and reacts more slowly than this. It's the forward rate alone, in the high-pressure limit, so a small molecule at a reactor's pressure can be far slower, and a surface far faster. The rates aren't checked against measurements, and an error of 10 kJ/mol changes one 8-fold at 300 °C. The methods share their entropies, whose error can be tenfold too, and isn't in the spread.", "200 °C": {"log10_of_the_rate_per_s": {"ωB97M-V": -6.6, "PBE0-D3(BJ)": -5.7, "r²SCAN-D4": -4.0, "ωB97M(2)": -7.1, "CCSD(T)": -7.1}, "spread_across_methods_in_powers_of_ten": 3.1, "in_ωB97M-V": {"set_by": "the saddle", "ΔH_kJ_per_mol": 78, "log10_of_the_prefactor_of_exp(−ΔH/RT)_per_s": 2.1}}, "300 °C": {"log10_of_the_rate_per_s": {"ωB97M-V": -5.0, "PBE0-D3(BJ)": -4.2, "r²SCAN-D4": -2.9, "ωB97M(2)": -5.4, "CCSD(T)": -5.4}, "spread_across_methods_in_powers_of_ten": 2.6, "in_ωB97M-V": {"set_by": "the saddle", "ΔH_kJ_per_mol": 79, "log10_of_the_prefactor_of_exp(−ΔH/RT)_per_s": 2.2}}, "400 °C": {"log10_of_the_rate_per_s": {"ωB97M-V": -3.9, "PBE0-D3(BJ)": -3.2, "r²SCAN-D4": -2.1, "ωB97M(2)": -4.3, "CCSD(T)": -4.3}, "spread_across_methods_in_powers_of_ten": 2.2, "in_ωB97M-V": {"set_by": "the saddle", "ΔH_kJ_per_mol": 80, "log10_of_the_prefactor_of_exp(−ΔH/RT)_per_s": 2.4}}}, "species": [{"species": "ZrCp(NMe2)3", "name": "(cyclopentadienyl)tris(dimethylamido)zirconium", "formula": "C11H23N3Zr", "spin": "singlet", "starts_relaxed": {"by the learned potential": 32, "by DFT, until clearly higher": 1}, "in_PBE0-D3(BJ)": {"bonds_to_the_centre": [{"ligand": "Cp", "count": 1, "binds": "by 5 of its 5 possible donor atoms", "distances_Å": {"Zr–C": [2.529, 2.553, 2.557, 2.573, 2.578]}, "sum_of_those_bonds'_orders": 1.01, "ligand's_intrinsic_charge_e": -0.39}, {"ligand": "NMe2", "count": 2, "distances_Å": {"Zr–N": 2.054}, "bond_order": 0.97, "relaxed_force_constant_N_per_m": 270, "ligand's_intrinsic_charge_e": -0.31}, {"ligand": "NMe2", "count": 1, "distances_Å": {"Zr–N": 2.066}, "bond_order": 0.9, "relaxed_force_constant_N_per_m": 258, "ligand's_intrinsic_charge_e": -0.36}], "angles_degrees": {"Cp–Zr–N": [110, 116, 117], "N–Zr–N": [103, 105]}, "centre's_charge_e": {"intrinsic": 1.36, "Bader": 2.33}, "dipole_moment_D": 0.27, "highest_filled_level_eV": -5.5, "orbital_gap_eV": 5.17, "zero_point_energy_kJ_per_mol": 861.6, "entropy_at_298_K_J_per_mol_K": 606, "strongest_harmonic_infrared_bands_[cm⁻¹,km/mol]": [[806, 142], [984, 352], [2950, 320], [2960, 352], [2995, 200]], "atoms_Å": "Zr 0.000 0.000 0.000; C -0.798 2.393 0.529; C -0.728 1.720 1.770; C -1.702 0.704 1.772; C -2.362 0.735 0.526; C -1.808 1.787 -0.238; H -0.174 3.217 0.218; H -0.046 1.941 2.578; H -1.893 0.008 2.575; H -3.157 0.077 0.209; H -2.100 2.060 -1.240; C 2.848 -0.035 -0.615; N 1.905 0.752 0.153; C 2.561 1.873 0.765; H 3.324 0.559 -1.409; H 3.650 -0.437 0.022; H 2.356 -0.885 -1.098; H 3.030 2.528 0.015; H 3.363 1.548 1.445; H 1.862 2.474 1.344; C -0.575 -1.759 -2.555; N -0.228 -0.481 -1.996; C -0.159 0.541 -3.007; H -1.562 -1.747 -3.045; H 0.153 -2.077 -3.318; H -0.594 -2.528 -1.781; H 0.575 0.290 -3.788; H -1.126 0.699 -3.513; H 0.148 1.500 -2.578; C 1.182 -2.395 1.651; N 0.077 -1.836 0.917; C -1.110 -2.639 1.051; H 1.436 -3.403 1.291; H 0.957 -2.485 2.725; H 2.070 -1.769 1.550; H -0.957 -3.654 0.656; H -1.427 -2.743 2.101; H -1.947 -2.205 0.496"}}, {"species": "H2O", "name": "water", "formula": "H2O", "smiles": "O", "spin": "singlet"}, {"species": "Zr(NMe2)3(OH)", "name": "tris(dimethylamido)(hydroxo)zirconium", "formula": "C6H19N3OZr", "spin": "singlet", "starts_relaxed": {"by the learned potential": 32, "by DFT, until clearly higher": 1}, "in_PBE0-D3(BJ)": {"bonds_to_the_centre": [{"ligand": "NMe2", "count": 3, "distances_Å": {"Zr–N": 2.04}, "bond_order": 0.97, "relaxed_force_constant_N_per_m": 286, "ligand's_intrinsic_charge_e": -0.33}, {"ligand": "OH", "count": 1, "distances_Å": {"Zr–O": 1.956}, "bond_order": 0.91, "relaxed_force_constant_N_per_m": 260, "ligand's_intrinsic_charge_e": -0.45}], "angles_degrees": {"N–Zr–N": [106, 107], "N–Zr–O": [111, 112, 113]}, "centre's_charge_e": {"intrinsic": 1.45, "Bader": 2.46}, "dipole_moment_D": 0.52, "highest_filled_level_eV": -5.89, "orbital_gap_eV": 5.56, "zero_point_energy_kJ_per_mol": 670.1, "entropy_at_298_K_J_per_mol_K": 588, "strongest_harmonic_infrared_bands_[cm⁻¹,km/mol]": [[653, 174], [985, 407], [2964, 708], [2998, 284], [4023, 167]], "atoms_Å": "Zr 0.000 0.000 0.000; C -2.423 -1.543 -0.761; N -0.983 -1.618 -0.762; C -0.493 -2.811 -1.396; H -2.841 -1.557 -1.778; H -2.876 -2.378 -0.206; H -2.768 -0.618 -0.284; H -0.844 -3.717 -0.881; H 0.598 -2.825 -1.390; H -0.827 -2.886 -2.442; C 0.293 1.005 2.779; N -0.201 -0.124 2.029; C -0.812 -1.120 2.867; H 1.069 0.709 3.500; H 0.741 1.753 2.115; H -0.505 1.510 3.343; H -1.181 -1.952 2.264; H -1.659 -0.712 3.439; H -0.099 -1.527 3.599; C 2.438 0.137 -1.749; N 1.983 -0.237 -0.432; C 3.060 -0.662 0.422; H 1.603 0.482 -2.370; H 2.907 -0.708 -2.274; H 3.174 0.953 -1.715; H 2.684 -0.918 1.414; H 3.573 -1.547 0.018; H 3.822 0.123 0.542; O -0.677 1.682 -0.736; H -1.180 2.477 -0.867"}}, {"species": "CpH", "name": "cyclopentadiene", "formula": "C5H6", "smiles": "C1=CCC=C1", "spin": "singlet"}], "run_times": ["search over shapes, conformers and spins, with the learned potential OrbMol-v2, 4 runs (3 to 38 atoms): 13 to 230 s each on 4 vCPUs (AMD EPYC, Intel Xeon).", "PBE0-D3(BJ) relaxations and vibrations, in the DFT code, 2 runs (30 to 38 atoms): 176 to 340 s each on 16 vCPUs (AMD EPYC).", "single points in four functionals, with PBE0's charges and bond orders, in the DFT code, 3 runs (30 to 41 atoms): 112 to 215 s each on 16 vCPUs (AMD EPYC).", "PBE0-D3(BJ) relaxations and vibrations, in the DFT code, 2 runs (3 to 11 atoms): 7 to 23 s each on 4 vCPUs (AMD EPYC).", "single points in four functionals, with PBE0's charges and bond orders, in the DFT code, 2 runs (3 to 11 atoms): 13 to 40 s each on 4 vCPUs (AMD EPYC).", "PBE0 single points without and with spin–orbit coupling, in the DFT code, 2 runs (38 to 41 atoms): 18 to 23 s each on 16 vCPUs (AMD EPYC).", "CCSD(T) in a triple-zeta basis, and MP2 in a quadruple-zeta one, in the DFT code, 2 runs (30 to 38 atoms): 58 to 106 s each on one H200.", "PBE0 single points without and with spin–orbit coupling, in the DFT code, 2 runs (3 to 11 atoms): 3 to 6 s each on 4 vCPUs (AMD EPYC).", "CCSD(T) in a triple-zeta basis, and MP2 in a quadruple-zeta one, in the DFT code (3 atoms): 3 s on 4 vCPUs (AMD EPYC).", "PBE0 single points without and with spin–orbit coupling, in the DFT code (30 atoms): 19 s on 8 vCPUs (AMD EPYC).", "CCSD(T) in a triple-zeta basis, and MP2 in a quadruple-zeta one, in the DFT code (11 atoms): 24 s on 8 vCPUs (AMD EPYC).", "search for the saddle point, with the learned potential OrbMol-v2 (41 atoms): 2,218 s on 4 vCPUs (AMD EPYC).", "PBE0-D3(BJ) saddle search and vibrations, in the DFT code (41 atoms): 331 s on 16 vCPUs (AMD EPYC).", "CCSD(T) in a triple-zeta basis, and MP2 in a quadruple-zeta one, in the DFT code (41 atoms): 209 s on one H100."]}